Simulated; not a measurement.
{"formula": "TlAgTe", "space_group": "Pnma", "property": "point defect", "of": {"defect": "Ag on Tl's site"}, "method": {"name": "r²SCAN+rVV10 supercell at one k-point, searched from several starting structures in PBEsol, corrected for its size, and set against HSE06's band edges", "program": "VASP 6.6.1, with our DFT code for the band edges and the permittivity, and pydefect 0.10.1 for the correction"}, "notes": ["Charges from +2 to −2 were calculated, in a supercell of 48 atoms whose images lie 11.7 Å apart. There, at one mean-value k-point, away from Γ, VASP relaxed 19 defect structures with PBEsol, and then, with r²SCAN+rVV10, the best at each charge that the defect held. A relaxation stops, often at its first step in the second functional, once it is predicted to gain under 4 meV more in the first or 8 meV in the second, and that gain is counted. One that runs out of steps may have up to 50 meV left. The size correction (after Kumagai and Oba) uses a static permittivity of 30 to 44 by axis.", "An electron that might trap itself beside it wasn't sought. Only the nearest neighbours are listed, so longer bonds may be left out.", "The remaining notes are on the crystal's structure and ground state.", "r²SCAN+rVV10 puts Cu's and Ag's filled d levels too high, so such a compound's gap is typically 0.6 to 1.1 eV too narrow, and can close.", "With spin–orbit coupling a gap in r²SCAN+rVV10 is usually too narrow, so it needn't be nearer the real one than the gap without."], "caution": "Some of these results are doubtful; see the notes after them.", "structure": {"cell": {"a": 8.696, "b": 4.885, "c": 7.823}, "sites": [["Tl", "4c", 0.0144, 0.25, 0.1761], ["Ag", "4c", 0.335, 0.25, 0.916], ["Te", "4c", 0.1842, 0.25, 0.6013]], "relaxed_in": "r²SCAN+rVV10", "starting_structure": "a measured one from the Crystallography Open Database"}, "values": {"host_band_gap_eV": 1.08, "stable_charges": [0, -2], "transition_levels": [{"charges": "0/-2", "above_valence_band_eV": 0.87, "below_conduction_band_eV": 0.22}], "formation_energy_with_fermi_level_at_valence_band_top_eV": {"0": 0.63, "-1": 1.71, "-2": 2.36}, "formation_energy_with_fermi_level_in_mid_gap_eV": 0.63, "growth_for_these_energies": {"favours_the_defect": "most", "chemical_potentials_from_elements_at_0_K_eV": {"Ag": 0.0, "Tl": -0.42}, "in_equilibrium_with": ["solid Tl₄Ag₁₈Te₁₁ from the Materials Project"]}, "opposite_growth": {"chemical_potentials_from_elements_at_0_K_eV": {"Ag": 0.0, "Tl": -0.3}, "in_equilibrium_with": ["solid Tl₃AgTe₂ from the Materials Project"], "adds_to_formation_energy_eV": 0.11}, "capture_of_a_carrier": {"charge_before": -2, "captures": "hole", "zero_phonon_line_eV": 0.65, "relaxation_energy_eV": 0.12, "mean_phonon_energy_meV": null, "huang_rhys_factor": null, "classical_barrier_to_nonradiative_capture_eV": null, "emission_peak_if_radiative_eV": 0.53, "emission_width_at_300_K_eV": 0.19}}, "ground_state": {"method": "r²SCAN+rVV10", "program": "our DFT code", "energy_above_hull_meV_per_atom": 0, "magnetic_order": "none"}, "repeats": [{"of": "the study of a defect", "report": ["Where the record gives no value, any figure that this repeat has for it isn't a value either.", "With r²SCAN+rVV10, our DFT code recomputed the charge states that are stable or nearly so, on VASP's structures, with its own PAW files and elemental energies. The conditions of growth, the permittivity and HSE06's shift of the band edges weren't recomputed. Our DFT code's orbitals weren't examined, so VASP's runs decide which states count, and which of them move with a band edge. VASP's values are in brackets. Counting from the valence-band top, it has (0/−2) at 0.88 eV (0.87 eV). The defect's formation energy in mid-gap is 0.62 eV (0.63 eV), and its emission peaks at 0.54 eV (0.53 eV). The band is 0.19 eV wide (0.19 eV) at 300 K. The light is that of the transition that was picked from VASP's levels, and its relaxation is 0.12 eV (0.12 eV).", "VASP finds no donor level, and the states that our DFT code repeated give none.", "The repeat doesn't remove any doubt that the notes give."], "run_times": {"this_calculation": ["Our DFT code, r²SCAN+rVV10 single point, 5 runs (48 atoms, 1 k-point): from 48 s to 2.0 min (spin-polarised, charged cell) on 4 vCPUs (Intel Xeon), summing to 6.4 min.", "pydefect, finite-size charge corrections, 3 runs: 2 s each on 4 vCPUs (AMD EPYC), summing to 6 s.", "Our DFT code, r²SCAN+rVV10 single point with band energies (12 atoms, 72 k-points, bands at 4 k-points): 29 s on 4 vCPUs (Intel Xeon).", "Our DFT code, r²SCAN+rVV10 single point with band energies (12 atoms, 72 k-points, bands at 26 k-points): 12 s on 16 vCPUs (Intel Xeon).", "Together these used 31 vCPU-minutes."]}}], "notes_on_the_results": {"notes": ["Aligned by the mean electrostatic potential, HSE06's valence-band top lies 0.23 eV below r²SCAN+rVV10's, and its conduction-band bottom 0.03 eV above r²SCAN+rVV10's, whose gap is 0.83 eV with the supercell's settings. These values leave out spin–orbit coupling, which narrows the ground state's gap by 0.25 eV. Unless it is said below, a deep level stays put while those edges move, so its depth changes by that edge's shift.", "The level (0/−2) takes more than one electron at once (negative U), and there the charge −1 lies 0.21 eV higher.", "At a charge of 0, it has 3 Te at 2.83 to 2.90 Å, 3 Ag at 2.84 to 3.15 Å and 1 Tl at 3.01 Å, where Tl had 6 Ag at 3.35 to 3.96 Å, 6 Te at 3.46 to 3.64 Å and 2 Tl at 3.69 Å (of which 2 Tl are now 4.06 to 4.12 Å away, 3 Ag are now 4.02 to 5.35 Å away and 3 Te are now 4.56 to 5.21 Å away), and lies 1.9 Å off the site. At a charge of −2, it has 5 Ag at 2.74 to 3.77 Å, 2 Te at 2.88 to 2.96 Å and 2 Tl at 3.15 to 3.45 Å, where Tl had 6 Ag at 3.35 to 3.96 Å, 6 Te at 3.46 to 3.64 Å and 2 Tl at 3.69 Å (of which 1 Ag is now 3.61 Å away and 4 Te are now 3.85 to 4.99 Å away), and lies 1.1 Å off the site, and 2 Ag atoms have moved 1.5 to 1.6 Å towards the defect's site.", "At a charge of −2 the defect can capture a hole from the valence-band top, which frees 0.65 eV. The atoms then move, by 20.0 amu^½ Å in mass-weighted distance, and give 0.12 eV to phonons, so the emission peaks at 0.53 eV. Of that relaxation, 0.07 eV is the correction for the cell's size, mostly for the ions' polarisation beyond it. The motion and its forces are only those within the cell. They relax too little within the cell for the phonons' energy to be told from noise, but by a classical estimate the band is 0.19 eV wide at half its height at 300 K. As it came, that energy is 21 meV, for a Huang–Rhys factor of 5.9, which is only for information. The two states' parabolas cross 0.57 eV up, which is the classical barrier to capture without light. Any error in HSE06's gap passes into these energies. This capture is at the level (−1/−2), 0.65 eV above the valence-band top and 0.43 eV below the conduction-band bottom. That isn't among the levels above, since the state at a charge of −1 misses being stable by 0.21 eV where it comes nearest. In that state, with one unpaired electron and 45% of the atoms' spin on two Ag and one Te, it has 5 Ag at 2.78 to 3.94 Å, 3 Te at 2.82 to 3.46 Å and 1 Tl at 3.16 Å, where Tl had 6 Ag at 3.35 to 3.96 Å, 6 Te at 3.46 to 3.64 Å and 2 Tl at 3.69 Å (of which 1 Tl is now 4.01 Å away, 1 Ag is now 4.43 Å away and 3 Te are now 3.84 to 4.29 Å away), and lies 0.8 Å off the site, and one Ag atom has moved 1.1 Å towards the defect's site. With so little relaxation the barrier can't be told from noise either. In our tests in GaN, this method's emission peaks were 0.15 to 0.9 eV too low.", "Where Ag has a partly filled d or f shell, its levels are less sure, since r²SCAN misplaces such a shell. That near the conduction-band bottom, and at so high a charge, (0/−2) may not lie in the gap at all, given the error of the correction for the cell's size."], "on_the_method": {"known_error": "This sort of defect wasn't checked systematically, but donors' levels deeper than 0.1 eV were 0.4 eV from measured ones on average, and anion vacancies' 0.6 eV; formation energies were 0.5 eV off for Schottky and Frenkel pairs, nearly all in halides, and a like calculation of neutral oxygen vacancies was 0.8 eV off."}}, "run_times": {"this_property": ["Our DFT code, r²SCAN single point, 2 runs (12 atoms): 9 s (45 k-points) and 13 s (128 k-points) on 4 vCPUs (Intel Xeon 6975P-C).", "Our DFT code, r²SCAN single point with band energies, 5 runs (12 atoms, 72 k-points): from 12 s (bands at 10 k-points) to 38 s (bands at 87 k-points) on 4 vCPUs, summing to 1.9 min.", "Our DFT code, HSE06 single point with band energies (12 atoms, 54 k-points, bands at 8 k-points): 5.2 min on 16 vCPUs (AMD EPYC).", "Our DFT code, HSE06 single point (12 atoms, 54 k-points): 2.1 min on 16 vCPUs (AMD EPYC).", "Our DFT code, r²SCAN single point with band energies (12 atoms, 72 k-points, bands at 4 k-points): 17 s on 4 vCPUs (AMD EPYC).", "Our DFT code, r²SCAN DFPT Γ-point phonons, permittivity and Born charges with their ground state (12 atoms, 72 k-points, 270-point k-mesh for the density and further k-points of its own for the field's response): 3.3 min on 16 vCPUs (AMD EPYC).", "pydefect, finite-size charge corrections, 20 runs: 2 to 3 s each on 4 vCPUs, summing to 48 s.", "Its runs, timed or not, include those on the perfect crystal, and any on an element, but not those behind its hull of competing phases."]}}